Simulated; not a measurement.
{"formula": "Sr2Sn", "space_group": "Pnma", "property": "point defect", "of": {"defect": "C on Sn's site"}, "method": {"name": "HSE06 supercell at one k-point, with the atoms held where r²SCAN left them after a search in PBEsol, and corrected for its size", "program": "VASP 6.6.1, with our DFT code for the band gap and the permittivities, and pydefect 0.10.1 for the correction"}, "notes": ["Charges from +2 to −2 were calculated, in a supercell of 48 atoms whose images lie 13.2 Å apart. There, at one mean-value k-point, away from Γ, VASP relaxed 19 defect structures with PBEsol, and then, with r²SCAN, the best at each charge that the defect held. A relaxation stops, often at its first step in the second functional, once it is predicted to gain under 4 meV more in the first or 8 meV in the second, and that gain is counted. One that runs out of steps may have up to 50 meV left. The size correction (after Kumagai and Oba) uses a static permittivity of 21 to 25 by axis, from our DFT code's perturbation theory with r²SCAN. That functional gives this crystal a direct gap of only 0.52 eV, so the permittivity is a rough one, from a coarse k-mesh that avoids the points of high symmetry.", "An electron that might trap itself beside it wasn't sought. Only the nearest neighbours are listed, so longer bonds may be left out."], "caution": "The crystal's structure or ground state is in some doubt; see the notes after the results.", "values": {"host_band_gap_eV": 0.59, "stable_charges": [0], "transition_levels": []}, "structure": {"cell": {"a": 8.462, "b": 5.377, "c": 10.102}, "sites": [["Sr", "4c", 0.0205, 0.25, 0.1793], ["Sr", "4c", 0.1544, 0.25, 0.5745], ["Sn", "4c", 0.2518, 0.25, 0.8941]], "relaxed_in": "r²SCAN", "starting_structure": "a measured one from the Crystallography Open Database"}, "ground_state": {"method": "r²SCAN", "program": "our DFT code", "energy_above_hull_meV_per_atom": 0, "magnetic_order": "none"}, "notes_on_the_results": {"notes": ["VASP then ran HSE06 on three of the defect's structures and on the perfect cell, with the atoms held. Those are the states that were stable in r²SCAN or might become so, and the hybrid hasn't tested any other charge. The valence-band top is the perfect cell's highest level, moved by r²SCAN's step from its k-point to the true top, and the gap of 0.6 eV is HSE06's by our DFT code. These values leave out spin–orbit coupling, which narrows the ground state's gap by 0.02 eV.", "The defect is neutral at every Fermi level, with no level found in the gap. No positive state was found to be stable in the gap (though the crossing (+2/0) lies only 0.01 eV inside the valence band). No negative state was found to be stable in the gap.", "Counting from the valence-band top, the study from r²SCAN's energies, in the same gap, has no level in the gap.", "At a charge of 0, it has 5 Sr at 2.71 to 2.83 Å, where Sn had 9 Sr at 3.33 to 3.96 Å (of which 4 Sr are now 4.21 to 4.50 Å away), and lies 0.6 Å off the site, and one Sr atom has moved 1.1 Å towards the defect's site.", "The remaining notes are on the crystal's structure and ground state.", "Learned potentials relaxed some other structures of this formula and put them higher, and DFT didn't calculate them, so one may still be lower.", "At its size, the gap in r²SCAN is typically 20 to 40% too narrow, by our tests, and can be under half the real one."], "on_the_method": {"known_error": "This sort of defect wasn't checked systematically, but donors' levels deeper than 0.1 eV were 0.3 eV from measured ones on average, and anion vacancies' 0.5 eV."}}, "run_times": {"this_property": ["Our DFT code, r²SCAN single point, 2 runs (12 atoms): 14 s (24 k-points) and 25 s (90 k-points) on 4 vCPUs (Intel Xeon).", "Our DFT code, HSE06 single point with band energies (12 atoms, 32 k-points, bands at 2 k-points): 91 s on 32 vCPUs (AMD EPYC).", "Our DFT code, r²SCAN single point with band energies (12 atoms, 54 k-points, bands at 4 k-points): 20 s on 4 vCPUs (Intel Xeon).", "Our DFT code, r²SCAN DFPT permittivity and Born charges with their ground state (12 atoms, 24 k-points): 2.7 min on 16 vCPUs (AMD EPYC).", "Our DFT code, r²SCAN DFPT Γ-point phonons with their ground state (12 atoms, 24 k-points): 6.1 min on 16 vCPUs (AMD EPYC).", "pydefect, finite-size charge corrections, 20 runs: 2 to 3 s each on 4 vCPUs, summing to 55 s.", "Its runs, timed or not, include those on the perfect crystal, and the semilocal search for the defect's structures."]}}